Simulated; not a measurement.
{"formula": "Rb3Ni2Cl8", "space_group": "C2", "property": "orbital make-up of the electronic states", "method": {"name": "r²SCAN+U+rVV10 (U = 2.4 eV on Ni), with Löwdin's projections of the states", "program": "our DFT code", "known_error": "In our tests on eleven compounds of Cr to Ni, VASP's U, which acts on other orbitals than our DFT code's, gave the d states 1 to 9 points more of the valence edge, in one made the lowest empty state another band's, and moved the d states' centre up by up to 0.4 eV and the anion's p down by up to 0.6 in the five where those were compared, while another choice of orbitals often changes a share by 10 to 60% of itself."}, "notes": ["Our DFT code projects the states on free atoms' orbitals, made orthogonal by Löwdin's method, and our own script averages over energy, so counts and shares are approximate.", "A shell's centre is the mean energy of the middle 80% of its filled states, over all its element's atoms, and its marks are the means around their 10% and 90% points. Its count includes its share of the bonds, so a formally empty shell has one too.", "Energies are from the Fermi level, and states are counted down to −12 eV, or −17 for Rb 4p and Cl 3p. A shell may have gaps between its marks, so its centre is a mean and needn't be a level. Weight in a distant band can pull a mark far out, and the centre too.", "The U lowers the filled states of the shell that it acts on and raises the empty ones, so these figures depend on its size.", "Densities of states are of both spins, and are converged to about 5%, except beside narrow peaks and in dips. Those at the Fermi level are averaged over about 0.1 eV, so beside a steep edge they take in its tail.", "The empty d shell of Rb isn't projected on, though those of Ca, Sr and Ba are. So the other atoms' figures take in part of that weight, and can read up to about a fifth higher than they would beside one of those three.", "The rest of the states lies in shells that aren't named, such as most elements' outer s, or in no orbital, as between the atoms. Most metals' empty p shells aren't projected on, so their neighbours' counts and shares take in part of that weight.", "These states are calculated without spin–orbit coupling, which would split Rb 4p.", "The remaining notes are on the crystal's structure and ground state.", "r²SCAN+U+rVV10 can choose the wrong magnetic order, or give one to a crystal that really has none.", "With a U, an order of the d orbitals can distort a crystal far more than it really does."], "caution": "The crystal's structure or ground state is in some doubt; see the notes after the results.", "values": {"filled_shells": {"Rb 4p": {"electrons_per_atom": 6.0, "centre_eV": -9.05, "lower_mark_eV": -9.2, "upper_mark_eV": -8.8}, "Ni 3d": {"electrons_per_atom": 8.1, "centre_eV": -3.96, "lower_mark_eV": -5.6, "upper_mark_eV": -1.2}, "Cl 3p": {"electrons_per_atom": 5.6, "centre_eV": -1.83, "lower_mark_eV": -3.7, "upper_mark_eV": -0.8}}, "states_at_the_fermi_level_per_eV_per_atom": 0.27, "mean_states_per_eV_per_atom_in_ranges_from_the_fermi_level": {"−1.5 to 0 eV": 1.15, "−0.3 to 0 eV": 0.25, "0 to 0.3 eV": 0.26, "0 to 1.5 eV": 0.051}, "shares_at_the_fermi_level_percent": {"Cl 3p": 63, "Ni 3d": 35, "the rest": 2}, "states_at_the_fermi_level_per_eV_per_atom_of_its_element": {"Ni 3d": 0.62, "Cl 3p": 0.28}}, "structure": {"cell": {"a": 11.893, "b": 7.05, "c": 9.732, "beta": 114.5}, "sites": [["Rb", "2a", 0, 0, 0], ["Rb", "4c", 0.2051, 0.0437, 0.624], ["Ni", "4c", 0.0948, 0.5463, 0.7793], ["Cl", "4c", 0.0218, 0.7988, 0.3187], ["Cl", "4c", 0.0271, 0.2944, 0.2861], ["Cl", "4c", 0.1935, 0.6194, 0.0206], ["Cl", "4c", 0.2309, 0.5402, 0.6806]], "relaxed_in": "r²SCAN+U+rVV10 (U = 2.4 eV on Ni)", "starting_structure": "a calculated one from the Alexandria database"}, "ground_state": {"method": "r²SCAN+U+rVV10", "program": "our DFT code", "energy_above_hull_meV_per_atom": 130, "magnetic_order": "antiferromagnetic", "kind_of_order_is_decided_in_this_method": false}, "notes_on_the_results": {"notes": ["Within 1.5 eV of the Fermi level the density of states, per eV and atom and averaged over about 0.1 eV, is highest (2.09) at −1.10 eV. It stays above half of that from −1.88 to −0.63 eV, which reaches beyond those 1.5 eV. Within 1.5 eV of the Fermi level it is lowest (0.000) at +1.10 eV.", "The remaining notes are on the crystal's structure and ground state.", "The crystal's relaxation began in space group R-3m with 13 atoms in the primitive cell, and didn't keep that symmetry.", "The magnetic order is undecided, since the lowest states are too close to rank with confidence.", "The electrons with a U may settle in several states, and this is the lowest that a search found in this cell.", "The ground state's Fermi level lies about 0.3 eV below a gap of about 1.7 eV, with 2 holes between them for every 26 atoms.", "The crystal comes out as a metal with its U, which suits insulators: a U favours moments, and an order of charges or orbitals that would open a gap can be missed."]}, "run_times": {"this_property": ["Our DFT code, r²SCAN+U+rVV10 single point with density of states (26 atoms, 108 k-points, 484-point k-mesh for the density of states, spin-polarised): 7.5 min on 16 vCPUs (AMD EPYC)."]}}